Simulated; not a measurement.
{"subject": "a clean grain boundary", "material": "Al (fcc)", "boundary": "Σ17 (334)[1-10] symmetric tilt boundary", "method": "Plane-wave PAW DFT in our DFT code, at 0 K, without vibrations or spin–orbit coupling. The cell is a periodic bicrystal of 80 atoms, with two equivalent boundaries about 14 Å apart. r²SCAN relaxed its atoms (to 0.01 eV/Å, from a shaken start in place of the program's test for saddles) and its third vector, with the other two held at r²SCAN's bulk lattice. The boundary's energy is the bicrystal's excess over the perfect crystal, on the same k-points in the plane. The work of separation is the energy to part one boundary into two faces in the same repeat, so it has no plastic work and no larger reconstruction. The faces are as the cut leaves them, and may keep part of the boundary. r²SCAN relaxed the faces on a coarser mesh, and their energy is on the bicrystal's. The values in PBEsol and RPBE are single points on r²SCAN's structures, scaled evenly to each method's own bulk volume. The bicrystal's mesh has 336 k-points, a Gaussian smearing of 0.15 eV is extrapolated to none, and the smooth cutoff's middle is 450 eV in r²SCAN, 450 eV in PBEsol and 450 eV in RPBE. The search for lower electronic states was on for these energies.", "search": "Potentials only proposed the structures. 944 trials, many with annealing, varied the grains' slide and the boundary's number of atoms, in repeats of up to 2 coincidence cells. Most ran on the learned potential NEP89, and the learned potential PET-MAD ranked the best. The first two searches, which were independent, ended on the same energy. r²SCAN relaxed 4 candidates, and this is the lowest that ended soundly, or the simplest within 0.003 J/m² plus 0.7% of it. The cut is the weakest that the potential found among 61 flat and wavy ones, with the two weakest compared in r²SCAN.", "lab_check": "This sort missed its lab check, of clean boundaries in metals. The median of three of our higher-energy boundaries stood for a polycrystal. The energies were measured hot, and ours are at 0 K. Works of separation are unchecked.", "our_tests": "These are of samples from all our crystals. Of 62 boundaries searched again, about three times as long and from other seeds, 4 fell by 3 to 5% in energy and no other by over 1%. In 30, grains 1.7 times as thick changed the energy by 1.3% on average (at most 6.5%), and the excess volume by 0.03 Å (10% of its mean). Relaxing 13 again, with no symmetry and the program's own tolerances and test for saddles, left 12 within 0.5%, while one grain of the other transformed. On six, VASP's r²SCAN was within 3% of our DFT code's in the work of separation, and in the energy within 4%, or 0.003 J/m² for a twin of 0.02.", "geometry": {"relation": "The upper grain is the lower one turned by 180° about the boundary's normal.", "disorientation_deg": 61.9, "lower_grain's_directions": {"x": "[1-10]", "y": "[22-3]"}, "r²SCAN_lattice_constants_A": [3.995, 3.995, 3.995], "in_series": ["symmetric tilt about [1-10], at 93.4° (the tilt angle, which is 0° on (001))"]}, "boundary_energy_J_m2": {"r²SCAN": 0.509, "PBEsol": 0.43, "RPBE": 0.384}, "work_of_separation_J_m2": {"r²SCAN": 1.49, "PBEsol": 1.65, "RPBE": 1.23}, "agreement": "The methods agree on the sign of the boundary's energy, and span 25% of r²SCAN's value. The methods agree on the sign of the work of separation, and span 28% of r²SCAN's value.", "r²SCAN_plain_faces": {"about": "r²SCAN relaxed the perfect crystal's slab, 14 Å thick or more and in its smallest repeat, at the flat cut on this plane that the potential found weakest. Where the grains' planes differ, it's the mean of their two slabs. The work to those faces is the work of that cleaving less the boundary's energy.", "work_of_cleaving_the_perfect_crystal_J_m2": 1.99, "work_of_separation_to_those_faces_J_m2": 1.48}, "r²SCAN_form": {"about": "A bond joins atoms within 3.41 Å. An atom is disturbed if its nearest shells, of twelve or more atoms, lie, as a root mean square, over a tenth of the shortest bond from their places in either grain. A hole's radius is the distance from its middle to the nearest nucleus. Counts are for one boundary.", "excess_volume_A3_per_A2": 0.31, "repeat_in_coincidence_cells": 1, "repeat's_area_A2": 46.5, "the_boundary's_plane_is": "a glide plane", "disturbed_atoms_per_nm2": 30.1, "net_bonds_missing_per_nm2": 8.6, "bonds_cut_in_separation_per_nm2": 38.7, "shortest_distances_A": {"bicrystal": {"Al–Al": 2.68}, "bulk": {"Al–Al": 2.82}}, "roomiest_hole's_radius_A": {"bicrystal": 2.29, "bulk": 2.0}}, "r²SCAN_sites": {"about": "The 10 most disturbed of the boundary's unlike sites, and then the bulk's.", "columns": ["element", "height_over_the_boundary_A", "in_each_repeat", "bonds", "shortest_bond_A", "mean_bond_A", "voronoi_volume_A3"], "rows": [["Al", 1.47, 2, 11, 2.68, 2.79, 16.1], ["Al", 1.8, 2, 12, 2.77, 2.88, 17.0], ["Al", 0.56, 2, 10, 2.68, 2.75, 16.2], ["Al", 2.37, 2, 11, 2.68, 2.86, 17.4], ["Al", 1.72, 2, 12, 2.73, 2.84, 16.1], ["Al", 0.66, 2, 12, 2.82, 2.96, 18.5], ["Al", 0.61, 2, 12, 2.82, 2.85, 16.3], ["Al", 3.37, 2, 12, 2.7, 2.86, 16.4], ["Al", 2.83, 2, 12, 2.72, 2.82, 15.7], ["Al", 2.99, 2, 12, 2.76, 2.85, 16.2], ["Al", "bulk", null, 12, 2.82, 2.82, 15.9]]}, "r²SCAN_other_forms": [{"repeat_in_coincidence_cells": 1, "boundary_energy_J_m2": 0.526, "excess_volume_A3_per_A2": 0.3}, {"repeat_in_coincidence_cells": 1, "boundary_energy_J_m2": 0.543, "excess_volume_A3_per_A2": 0.31}], "r²SCAN_structure": {"about": "The relaxed bicrystal, in Cartesian Å. One boundary lies at z = 14.01, and the other at about 0.", "cell": [[2.825, 0.0, 0.0], [0.0, 16.47, 0.0], [0.0, 0.0, 28.025]], "atoms": ["Al 0.71 10.17 0.56", "Al 2.12 7.73 0.61", "Al 0.71 5.26 0.66", "Al 2.12 2.95 1.47", "Al 0.71 0.43 1.72", "Al 2.12 14.46 1.80", "Al 0.71 12.15 2.37", "Al 2.12 9.66 2.83", "Al 0.71 7.22 2.99", "Al 2.12 4.88 3.37", "Al 0.71 2.42 3.80", "Al 2.12 16.45 4.07", "Al 0.71 14.07 4.38", "Al 2.12 11.64 4.79", "Al 0.71 9.19 5.16", "Al 2.12 6.78 5.45", "Al 0.71 4.37 5.80", "Al 2.12 1.93 6.16", "Al 0.71 15.99 6.47", "Al 2.12 13.57 6.81", "Al 0.71 11.14 7.20", "Al 2.12 8.72 7.54", "Al 0.71 6.30 7.85", "Al 2.12 3.87 8.21", "Al 0.71 1.45 8.56", "Al 2.12 15.52 8.85", "Al 0.71 13.07 9.22", "Al 2.12 10.63 9.63", "Al 0.71 8.26 9.94", "Al 2.12 5.81 10.22", "Al 0.71 3.36 10.64", "Al 2.12 1.01 11.02", "Al 0.71 15.05 11.19", "Al 2.12 12.56 11.64", "Al 0.71 10.24 12.21", "Al 2.12 7.81 12.29", "Al 0.71 5.28 12.54", "Al 2.12 2.97 13.35", "Al 0.71 0.51 13.40", "Al 2.12 14.54 13.45", "Al 2.12 6.30 14.58", "Al 0.71 8.74 14.62", "Al 2.12 11.21 14.68", "Al 0.71 13.52 15.49", "Al 2.12 16.04 15.73", "Al 0.71 2.01 15.82", "Al 2.12 4.32 16.38", "Al 0.71 6.81 16.84", "Al 2.12 9.25 17.01", "Al 0.71 11.59 17.38", "Al 2.12 14.05 17.81", "Al 0.71 0.02 18.09", "Al 2.12 2.40 18.39", "Al 0.71 4.83 18.80", "Al 2.12 7.28 19.17", "Al 0.71 9.69 19.46", "Al 2.12 12.10 19.81", "Al 0.71 14.54 20.17", "Al 2.12 0.48 20.48", "Al 0.71 2.90 20.82", "Al 2.12 5.33 21.21", "Al 0.71 7.75 21.56", "Al 2.12 10.17 21.86", "Al 0.71 12.60 22.22", "Al 2.12 15.02 22.58", "Al 0.71 0.95 22.87", "Al 2.12 3.40 23.24", "Al 0.71 5.84 23.65", "Al 2.12 8.22 23.95", "Al 0.71 10.66 24.23", "Al 2.12 13.11 24.65", "Al 0.71 15.46 25.03", "Al 2.12 1.42 25.20", "Al 0.71 3.91 25.65", "Al 2.12 6.23 26.22", "Al 0.71 8.66 26.31", "Al 2.12 11.19 26.55", "Al 0.71 13.50 27.36", "Al 2.12 15.96 27.41", "Al 0.71 1.93 27.46"]}, "run_times": ["search for the boundary's low forms, on the learned potential NEP89 (in LAMMPS) and the learned potential PET-MAD, 2 runs: 335 to 470 s each on 16 vCPUs (Intel Xeon).", "r²SCAN relaxation of the bulk, in our DFT code (1 atoms): 8 s on 16 vCPUs (AMD EPYC).", "r²SCAN relaxation of one form of the boundary, with single points of it and of the perfect crystal, in our DFT code, 3 runs (76 to 80 atoms): 310 to 511 s each on 16 vCPUs (AMD EPYC).", "r²SCAN relaxation of one form of the boundary, with single points of it and of the perfect crystal, in our DFT code (162 atoms): 126 s on 32 vCPUs (AMD EPYC).", "r²SCAN single points of the bicrystal and the perfect crystal, in our DFT code, 3 runs (76 to 80 atoms): 406 to 1,243 s each on 16 vCPUs (AMD EPYC 9R45, Intel Xeon, Intel Xeon Platinum 8375C).", "search for the weakest cut, on the learned potential PET-MAD (80 atoms): 52 s on 16 vCPUs (AMD EPYC).", "r²SCAN relaxation and single point of the cleaved cell, in our DFT code, 3 runs (41 to 80 atoms): 121 to 610 s each on 16 vCPUs (Intel Xeon 6975P-C, Intel Xeon Platinum 8488C).", "PBEsol relaxation of the bulk, in our DFT code (1 atoms): 8 s on 16 vCPUs (AMD EPYC).", "PBEsol single points of the bicrystal and the perfect crystal, in our DFT code (80 atoms): 200 s on 16 vCPUs (AMD EPYC 9R45).", "PBEsol single point of the cleaved cell, in our DFT code (80 atoms): 113 s on 16 vCPUs (AMD EPYC 9R45).", "RPBE relaxation of the bulk, in our DFT code (1 atoms): 9 s on 16 vCPUs (AMD EPYC).", "RPBE single points of the bicrystal and the perfect crystal, in our DFT code (80 atoms): 231 s on 16 vCPUs (AMD EPYC 9R45).", "RPBE single point of the cleaved cell, in our DFT code (80 atoms): 315 s on 16 vCPUs (AMD EPYC 9755).", "search for the perfect crystal's weakest flat cut, on the learned potential PET-MAD (41 atoms): 48 s on 8 vCPUs (AMD EPYC)."]}